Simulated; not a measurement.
{"material": "amorphous SiO₂/largely crystalline HfO₂ with an oxide layer of 50% Li and 50% U", "family": "dipole layers between amorphous silica and largely crystalline hafnia", "design": {"dopant": "Li", "codopant": "U", "share": 50}, "added_cations_1e14_per_cm2": {"Li": 3.63, "U": 3.63}, "method": "Learned potentials made this structure. NEP89 quenched the two films, and PET-MAD relaxed them, and then, with every mass set to 25 u, melted the middle of the stack at 5000 K, held it at 3200 K for 4.5 ps, cooled it to 1400 K in 9 ps and then to 100 K, and relaxed it. r²SCAN at 500 eV (PAW, Γ point, dipole correction) then relaxed it for up to 12 steps, towards 0.12 eV/Å. Atoms tagged 0 stayed where the potentials put them, and those tagged 2 moved as one body. The undoped stacks' and crystalline oxides' values were calculated beforehand in the DFT code, with the same PAW files. A threshold shift is the vacuum step of a blank, which is the same stack with a layer of HfO₂, less this stack's.", "check_against_measurements": "This method missed its check: for six elements, differences between mean shifts were 0.32 V off, where 0.25 was allowed and predicting no change gives 0.44. That supports a large change's direction, and not its size. The other quantities are unchecked. No measured shift was compared for Li. No measured shift was compared for U.", "limits": "There is no silicon channel, gate metal or fixed charge, and the layer was put at the interface by hand. The potentials have no explicit long-range electrostatics. PET-MAD's energies favour large dipoles more than r²SCAN's do, so it probably exaggerates differences between layers. The slab's free faces can set its gap. The melt's height is fixed by an assumed volume for each oxide, which the added thickness mostly repeats.", "note": "This is one small glass. Its step scatters from glass to glass by 0.6 to 1.2 V, depending on the layer, so only the mean of many is a prediction. A state's shares are as the DFT code divides it among the atoms, and another division would give other shares.", "zero_of_the_shifts": "The blank only adds HfO₂ to HfO₂, which should shift nothing, yet its vacuum step lies 0.26 ± 0.05 V from that of the stack with no layer, for an unknown cause. So the zero of these shifts is unsure by about that much, and those from the blank were mostly more negative than the measured ones.", "threshold_shift_of_all_cells_V": {"mean": -0.603, "standard_error": 0.077, "cells": 122, "mean_from_the_stack_with_no_layer": -0.338}, "r2SCAN": {"vacuum_step_hafnia_less_silica_eV": -0.538, "slab_gap_eV": 1.529, "highest_filled_state_shares": {"O": 0.9, "Si": 0.0, "Hf": 0.04, "Li": 0.01, "U": 0.05}, "lowest_empty_state_shares": {"O": 0.11, "Si": 0.0, "Hf": 0.0, "Li": 0.0, "U": 0.89}, "threshold_shift_V": -0.857, "largest_force_left_eV_per_angstrom": 0.242, "dopants": {"Li": {"effective_coordination_number": 3.17, "oxygen_bond_angstrom": 1.961, "share_of_its_oxygens_on_Si": 0.38, "share_of_its_oxygens_on_Hf": 0.77}, "U": {"effective_coordination_number": 4.74, "oxygen_bond_angstrom": 2.02, "share_of_its_oxygens_on_Si": 0.2, "share_of_its_oxygens_on_Hf": 0.8}}, "Si_O_Si_bridges": 43, "oxygens_on_one_Si": 10, "O_O_bonds": 0}, "structure_from_the_learned_potentials": {"cell_angstrom": [10.5, 10.5, 29.0], "elements": "O O Si O Si O O O O O Si Si O O O O O O O Si O O Si O O O O O Si O O O O Si O Si O Si O O Si O O O Si O O O Si O Si Si Si Si Si O O O O O O O O O Si Si Si Si O Si O Si O O O Hf O O O O O O O Hf Hf O O O O O Hf Hf O O O O O O Hf Hf O O Hf O Hf O O Hf Hf O Hf Hf O O Hf O Hf O O Hf O O O O O O Hf O Hf O O Hf O O O Hf O Hf Hf O O Hf Hf O Li Li O O Li O O U O O U O O Li O O O O U O U O", "tags": "1110110010000111110001001100101010111010100110110100000000110000011111112122121211122221112122111121111112211221122212222121222211221112112221121111111111111111111111", "positions_angstrom": [[2.64, 7.351, 11.509], [10.152, 4.405, 9.589], [1.412, 0.715, 9.482], [2.556, 7.418, 8.844], [4.003, 4.944, 13.694], [10.444, 5.057, 15.247], [2.048, 0.667, 8.017], [3.734, 3.728, 6.083], [1.414, 9.652, 9.965], [0.396, 8.59, 7.799], [4.088, 7.032, 8.494], [5.14, 9.681, 6.965], [4.251, 5.845, 7.406], [2.47, 1.464, 10.479], [2.28, 0.316, 12.791], [5.324, 4.006, 13.693], [0.168, 7.477, 10.124], [5.372, 8.027, 12.626], [7.866, 5.01, 7.694], [4.957, 4.532, 6.768], [5.914, 10.472, 8.166], [8.351, 10.4, 9.168], [1.022, 4.642, 8.657], [4.654, 8.32, 7.704], [3.759, 8.776, 14.603], [6.359, 8.917, 10.313], [7.579, 8.41, 7.995], [7.849, 2.363, 8.434], [8.546, 2.386, 12.299], [9.134, 9.117, 5.923], [8.257, 1.743, 10.872], [1.551, 3.405, 7.745], [7.474, 4.304, 10.042], [1.189, 8.236, 9.148], [8.927, 8.96, 11.767], [9.673, 7.576, 11.427], [4.569, 6.306, 14.376], [7.139, 3.821, 8.514], [3.537, 5.055, 12.126], [9.204, 5.132, 5.551], [3.153, 5.93, 10.823], [6.347, 9.361, 5.889], [3.873, 10.435, 6.292], [2.146, 5.077, 9.807], [5.058, 7.841, 14.223], [7.524, 7.031, 5.808], [8.748, 6.275, 11.123], [4.437, 1.96, 12.286], [2.306, 0.413, 6.433], [4.244, 10.052, 11.316], [7.704, 5.474, 6.146], [7.001, 9.549, 8.989], [0.225, 5.644, 5.939], [2.143, 3.384, 6.203], [7.676, 8.526, 6.37], [5.615, 3.677, 7.985], [6.231, 4.824, 5.739], [2.024, 1.841, 5.7], [4.488, 6.382, 9.937], [10.428, 1.415, 9.389], [0.423, 7.21, 5.483], [0.58, 5.734, 7.533], [1.295, 9.807, 5.768], [1.266, 4.502, 5.374], [0.193, 8.676, 6.208], [5.662, 9.342, 11.71], [8.929, 4.749, 10.648], [8.784, 1.411, 9.402], [9.166, 3.869, 12.044], [5.517, 2.419, 13.42], [5.288, 1.623, 14.806], [3.36, 0.872, 11.728], [9.229, 6.641, 21.791], [7.517, 2.648, 19.695], [7.48, 9.393, 23.564], [5.732, 8.104, 23.185], [6.784, 8.163, 18.106], [2.234, 4.121, 21.601], [7.737, 0.238, 15.308], [3.983, 1.711, 23.623], [0.443, 0.038, 19.84], [9.142, 4.902, 17.887], [9.318, 9.894, 17.583], [9.236, 2.862, 23.189], [0.481, 0.277, 22.09], [5.737, 4.112, 21.604], [0.485, 1.711, 23.618], [1.68, 5.197, 17.529], [4.03, 0.093, 19.986], [6.793, 5.436, 16.28], [9.23, 8.105, 23.183], [9.301, 9.247, 19.503], [3.977, 9.395, 23.559], [7.481, 6.953, 23.611], [0.888, 7.556, 16.535], [9.443, 2.165, 17.845], [0.501, 5.289, 19.898], [1.976, 10.436, 17.656], [7.481, 5.522, 22.085], [1.472, 3.882, 15.931], [5.951, 10.448, 17.344], [6.576, 10.308, 12.604], [5.828, 3.706, 19.419], [0.653, 2.045, 15.623], [6.516, 1.632, 16.362], [3.978, 6.955, 23.611], [3.981, 4.15, 23.556], [2.382, 9.377, 19.434], [5.662, 9.613, 19.186], [0.477, 9.396, 23.555], [3.98, 5.524, 22.085], [8.381, 10.114, 13.398], [7.624, 5.191, 19.986], [7.485, 1.709, 23.626], [3.982, 0.277, 22.097], [0.483, 4.152, 23.552], [0.129, 6.551, 18.1], [5.735, 9.363, 21.606], [2.232, 6.643, 21.787], [5.736, 2.859, 23.191], [2.234, 1.391, 21.802], [3.993, 8.409, 18.7], [5.731, 6.637, 21.794], [3.528, 5.447, 19.948], [2.229, 9.367, 21.601], [9.234, 4.116, 21.601], [2.234, 2.863, 23.187], [5.734, 1.388, 21.809], [7.795, 8.978, 16.385], [7.515, 10.182, 19.925], [9.232, 1.391, 21.805], [7.483, 0.274, 22.098], [0.597, 2.731, 19.624], [0.941, 8.029, 19.232], [8.945, 8.686, 14.649], [2.23, 8.107, 23.18], [3.893, 2.928, 19.646], [7.467, 6.231, 18.179], [0.48, 5.526, 22.079], [7.486, 4.149, 23.559], [9.225, 9.366, 21.604], [9.152, 3.678, 19.526], [10.326, 7.188, 14.902], [0.482, 6.956, 23.607], [2.623, 7.548, 15.9], [0.82, 1.0, 13.999], [8.033, 2.977, 15.805], [2.056, 2.717, 17.543], [4.291, 6.606, 18.743], [5.651, 5.464, 18.51], [9.0, 7.34, 19.167], [0.482, 1.158, 17.656], [0.1, 7.344, 12.737], [5.759, 2.828, 17.636], [2.034, 8.553, 13.08], [8.857, 7.074, 16.58], [8.432, 6.205, 14.03], [4.746, 9.723, 15.971], [6.169, 8.332, 15.259], [0.901, 9.368, 14.353], [1.905, 6.957, 14.24], [7.119, 2.477, 13.061], [8.203, 4.764, 15.173], [9.468, 1.326, 13.118], [2.236, 3.978, 19.4], [2.88, 4.239, 14.614]]}, "structure_after_r2SCAN": {"cell_angstrom": [10.5, 10.5, 29.0], "elements": "O O Si O Si O O O O O Si Si O O O O O O O Si O O Si O O O O O Si O O O O Si O Si O Si O O Si O O O Si O O O Si O Si Si Si Si Si O O O O O O O O O Si Si Si Si O Si O Si O O O Hf O O O O O O O Hf Hf O O O O O Hf Hf O O O O O O Hf Hf O O Hf O Hf O O Hf Hf O Hf Hf O O Hf O Hf O O Hf O O O O O O Hf O Hf O O Hf O O O Hf O Hf Hf O O Hf Hf O Li Li O O Li O O U O O U O O Li O O O O U O U O", "tags": "1110110010000111110001001100101010111010100110110100000000110000011111112122121211122221112122111121111112211221122212222121222211221112112221121111111111111111111111", "positions_angstrom": [[2.611, 7.214, 11.561], [10.152, 4.363, 9.584], [1.417, 0.707, 9.486], [2.556, 7.418, 8.844], [3.892, 4.745, 13.629], [10.23, 4.772, 15.034], [2.048, 0.667, 8.017], [3.734, 3.728, 6.083], [1.407, 9.644, 9.966], [0.396, 8.59, 7.799], [4.088, 7.032, 8.494], [5.14, 9.681, 6.965], [4.251, 5.845, 7.406], [2.499, 1.423, 10.481], [2.196, 0.191, 12.713], [5.219, 3.822, 13.825], [0.191, 7.446, 10.121], [5.377, 7.831, 12.461], [7.866, 5.01, 7.694], [4.957, 4.532, 6.768], [5.914, 10.472, 8.166], [8.373, 10.379, 9.11], [1.022, 4.642, 8.657], [4.654, 8.32, 7.704], [3.722, 8.761, 14.27], [6.378, 8.882, 10.286], [7.579, 8.41, 7.995], [7.849, 2.363, 8.434], [8.467, 2.277, 12.237], [9.134, 9.117, 5.923], [8.156, 1.668, 10.816], [1.551, 3.405, 7.745], [7.446, 4.267, 10.045], [1.189, 8.236, 9.148], [8.97, 8.899, 11.749], [9.653, 7.496, 11.387], [4.361, 6.174, 14.236], [7.139, 3.821, 8.514], [3.59, 4.864, 12.023], [9.204, 5.132, 5.551], [3.176, 5.858, 10.815], [6.347, 9.361, 5.889], [3.873, 10.435, 6.292], [2.15, 5.055, 9.783], [4.932, 7.668, 14.022], [7.524, 7.031, 5.808], [8.72, 6.223, 11.039], [4.394, 1.796, 12.41], [2.306, 0.413, 6.433], [4.232, 9.956, 11.284], [7.704, 5.474, 6.146], [7.001, 9.549, 8.989], [0.225, 5.644, 5.939], [2.143, 3.384, 6.203], [7.676, 8.526, 6.37], [5.615, 3.677, 7.985], [6.231, 4.824, 5.739], [2.024, 1.841, 5.7], [4.489, 6.364, 9.927], [10.43, 1.408, 9.413], [0.423, 7.21, 5.483], [0.58, 5.734, 7.533], [1.295, 9.807, 5.768], [1.266, 4.502, 5.374], [0.193, 8.676, 6.208], [5.642, 9.226, 11.68], [8.914, 4.689, 10.629], [8.782, 1.389, 9.373], [9.121, 3.767, 12.016], [5.493, 2.23, 13.541], [5.442, 1.365, 14.873], [3.348, 0.762, 11.726], [8.952, 6.008, 21.522], [7.042, 2.161, 18.772], [7.203, 8.76, 23.296], [5.455, 7.471, 22.916], [6.566, 7.737, 17.849], [1.957, 3.488, 21.332], [7.676, 0.006, 15.314], [3.706, 1.078, 23.355], [0.189, -0.49, 19.607], [8.94, 4.44, 17.688], [9.171, 9.456, 17.415], [8.959, 2.229, 22.92], [0.204, -0.356, 21.822], [5.46, 3.479, 21.336], [0.208, 1.078, 23.349], [1.498, 4.766, 17.354], [3.739, -0.519, 19.73], [6.66, 5.197, 15.968], [8.953, 7.472, 22.914], [9.062, 8.71, 19.296], [3.7, 8.762, 23.29], [7.204, 6.32, 23.343], [0.692, 7.2, 16.479], [9.007, 1.632, 17.446], [0.262, 4.677, 19.646], [1.656, 9.993, 17.395], [7.204, 4.888, 21.816], [1.248, 3.567, 15.705], [5.833, 10.162, 17.254], [6.548, 10.164, 12.62], [5.339, 3.434, 19.049], [0.37, 1.763, 15.421], [6.594, 1.488, 16.741], [3.702, 6.322, 23.342], [3.704, 3.517, 23.288], [2.075, 8.886, 19.158], [5.404, 9.09, 18.901], [0.2, 8.763, 23.287], [3.703, 4.891, 21.816], [8.348, 9.977, 13.435], [7.268, 4.552, 19.684], [7.208, 1.076, 23.357], [3.705, -0.356, 21.828], [0.206, 3.518, 23.284], [-0.112, 6.075, 17.933], [5.458, 8.73, 21.338], [1.955, 6.01, 21.518], [5.459, 2.226, 22.923], [1.957, 0.758, 21.534], [3.596, 7.919, 18.232], [5.454, 6.004, 21.526], [3.482, 4.727, 19.669], [1.952, 8.734, 21.332], [8.957, 3.483, 21.333], [1.957, 2.23, 22.918], [5.458, 0.755, 21.541], [7.604, 8.66, 16.219], [7.249, 9.67, 19.688], [8.955, 0.758, 21.536], [7.206, -0.359, 21.829], [0.18, 2.124, 19.232], [0.62, 7.498, 19.148], [8.793, 8.393, 14.545], [1.953, 7.474, 22.912], [3.504, 2.277, 19.338], [7.237, 5.801, 17.893], [0.204, 4.893, 21.81], [7.209, 3.516, 23.291], [8.948, 8.733, 21.336], [8.778, 3.13, 19.174], [10.154, 6.887, 14.815], [0.205, 6.322, 23.338], [2.478, 7.654, 16.167], [0.678, 0.848, 13.79], [7.797, 2.818, 15.576], [1.778, 2.272, 17.299], [3.845, 6.087, 18.38], [5.38, 5.187, 18.162], [8.719, 6.805, 18.988], [0.156, 0.713, 17.374], [0.034, 7.133, 12.702], [5.124, 2.643, 17.237], [1.894, 8.501, 13.055], [8.697, 6.706, 16.412], [8.176, 5.984, 13.761], [4.906, 10.044, 15.285], [6.037, 8.14, 15.057], [0.642, 9.363, 14.203], [1.797, 7.014, 14.3], [7.052, 2.492, 13.008], [7.922, 4.458, 14.721], [9.37, 1.22, 13.054], [1.933, 3.376, 19.134], [2.663, 4.049, 14.417]]}, "run_times": ["melt and quench of 2 cells with the learned potential PET-MAD, 64 runs (166 atoms): 2,204 to 5,526 s each on 4 vCPUs (AMD EPYC, Intel Xeon).", "r²SCAN relaxation, 127 runs (166 atoms): 460 to 5,782 s each on 16 vCPUs (AMD EPYC, Intel Xeon).", "HSE06 single point, 4 runs (166 atoms): 668 to 1,312 s each on 16 vCPUs (AMD EPYC, Intel Xeon)."]}